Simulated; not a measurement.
{"formula": "Tl2InVBr6", "space_group": "P-1", "property": "orbital make-up of the electronic states", "method": {"name": "r²SCAN+U+rVV10 (U = 1 eV on V), with Löwdin's projections of the states", "program": "our DFT code", "known_error": "In our tests on eleven compounds of Cr to Ni, VASP's U, which acts on other orbitals than our DFT code's, gave the d states 1 to 9 points more of the valence edge, in one made the lowest empty state another band's, and moved the d states' centre up by up to 0.4 eV and the anion's p down by up to 0.6 in the five where those were compared, while another choice of orbitals often changes a share by 10 to 60% of itself."}, "notes": ["Our DFT code projects the states on free atoms' orbitals, made orthogonal by Löwdin's method, and our own script averages over energy, so counts and shares are approximate.", "A shell's centre is the mean energy of the middle 80% of its filled states, over all its element's atoms, and its marks are the means around their 10% and 90% points. Its count includes its share of the bonds, so a formally empty shell has one too.", "Energies are from the valence-band top, and states are counted down to −17 eV. A shell may have gaps between its marks, so its centre is a mean and needn't be a level. Weight in a distant band can pull a mark far out, and the centre too.", "The U lowers the filled states of the shell that it acts on and raises the empty ones, so these figures depend on its size.", "The shares of the highest filled and the lowest empty state are means over any states that are degenerate with them. Those within 0.3 eV can differ, since a flatter band nearby can outweigh that state.", "The rest of the states lies in shells that aren't named, such as most elements' outer s, or in no orbital, as between the atoms. Most metals' empty p shells aren't projected on, so their neighbours' counts and shares take in part of that weight.", "These states are calculated without spin–orbit coupling, which would split Br 4p, In 5p and Tl 6p.", "The remaining notes are on the crystal's structure and ground state.", "In our tests on five chlorides and bromides, the gap in r²SCAN with a U was up to 1.5 eV too narrow.", "r²SCAN+U+rVV10 can choose the wrong magnetic order, or give one to a crystal that really has none.", "With a U, an order of the d orbitals can distort a crystal far more than it really does."], "caution": "The crystal's structure or ground state is in some doubt; see the notes after the results.", "values": {"filled_shells": {"Tl 6s": {"electrons_per_atom": 2.0, "centre_eV": -4.27, "lower_mark_eV": -5.4, "upper_mark_eV": -1.4}, "Tl 6p": {"electrons_per_atom": 0.8, "centre_eV": null, "lower_mark_eV": null, "upper_mark_eV": -1.5}, "In 5s": {"electrons_per_atom": 1.9, "centre_eV": -2.44, "lower_mark_eV": -5.2, "upper_mark_eV": -0.1}, "In 5p": {"electrons_per_atom": 0.9, "centre_eV": null, "lower_mark_eV": null, "upper_mark_eV": -1.8}, "V 3d": {"electrons_per_atom": 3.5, "centre_eV": -2.19, "lower_mark_eV": -4.3, "upper_mark_eV": -0.6}, "Br 4p": {"electrons_per_atom": 5.4, "centre_eV": -2.54, "lower_mark_eV": -4.4, "upper_mark_eV": -1.2}}, "shares_within_0.3_eV_of_the_valence_band_top_percent": {"Br 4p": 48, "In 5s": 39, "V 3d": 8, "Tl 6p": 1, "Tl 6s": 1, "the rest": 3}, "shares_within_0.3_eV_of_the_conduction_band_bottom_percent": {"V 3d": 82, "Br 4p": 13, "In 5s": 2, "Tl 6p": 2, "In 5p": 1, "the rest": 1}, "shares_of_the_highest_filled_state_percent": {"Br 4p": 53, "In 5s": 44, "the rest": 2}, "shares_of_the_lowest_empty_state_percent": {"V 3d": 88, "Br 4p": 7, "Tl 6p": 4, "the rest": 1}}, "structure": {"cell": {"a": 7.239, "b": 7.323, "c": 7.355, "alpha": 67.32, "beta": 67.41, "gamma": 67.77}, "sites": [["Tl", "2i", 0.2501, 0.257, 0.2525], ["In", "1a", 0, 0, 0], ["V", "1h", 0.5, 0.5, 0.5], ["Br", "2i", 0.1821, 0.6871, 0.3636], ["Br", "2i", 0.3041, 0.6332, 0.8174], ["Br", "2i", 0.3696, 0.18, 0.6877]], "relaxed_in": "r²SCAN+U+rVV10 (U = 1 eV on V)", "starting_structure": "a calculated one from the Alexandria database"}, "ground_state": {"method": "r²SCAN+U+rVV10", "program": "our DFT code", "energy_above_hull_meV_per_atom": 117, "magnetic_order": "antiferromagnetic"}, "notes_on_the_results": {"notes": ["Part of Tl 6p lies far down, among the s bands, which pull its lower mark down to −14.9 eV, and can pull its centre too, which comes out at −4.62 eV, so neither is given as a value.", "Part of In 5p lies far down, among the s bands, which pull its lower mark down to −14.8 eV, and can pull its centre too, which comes out at −5.42 eV, so neither is given as a value.", "The remaining notes are on the crystal's structure and ground state.", "The crystal's relaxation began in space group R3 with 10 atoms in the primitive cell, and didn't keep that symmetry.", "The spins lie 7.2 Å or more apart and hardly couple, so they would be paramagnetic at all but the lowest temperatures.", "The electrons with a U may settle in several states, and this is the lowest that a search found in this cell."]}, "run_times": {"this_property": ["Our DFT code, r²SCAN+U+rVV10 single point with density of states (20 atoms, 75 k-points, 405-point k-mesh for the density of states, spin-polarised): 5.2 min on 16 vCPUs (Intel Xeon)."]}}